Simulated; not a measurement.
{"material": "amorphous Al₇₃Ti₂₂La₅ oxide", "family": "optical oxide films and glasses", "design": {"base": "Al", "second": "Ti", "second_percent": 22, "third": "La", "third_percent": 5, "fourth": null, "fourth_percent": 0}, "nominal_atomic_percent": {"Al": 27.97, "La": 1.92, "O": 61.69, "Ti": 8.43}, "method": "One cell of this glass, which learned potentials quenched from the melt and DFT then relaxed. One cell's values scatter about the glass's. Springs kept the hot anions from pairing. So fast a quench leaves more disorder than a real glass has, and the composition may really crystallise or unmix. VASP then calculated the cells in r²SCAN+rVV10 at one k-point, without spin. A cell counts as relaxed if no force is over 0.15 eV/Å. A learned potential proposes how the ions follow a strain or a field, and directions in which it slides are pinned. That can leave one cell's modulus a fifth too high. The moduli are Voigt's averages, an upper bound. Neighbours are counted within 1.32 times the cation's usual distance to its three nearest anions, and their means are over the cations. The mean bond length averages each kind of bond's median. The formation energy is from the elements' crystals and molecules, whose runs had their own cutoff and k-meshes, with no correction. The electrons' responses are plain r²SCAN's. The spectrum is of independent electrons on a finer mesh, with the empty bands raised by HSE06's shift. Tauc's line is fitted where α is 30,000 to 200,000 per cm, and no gap is given where it ends well below the cells' lowest transitions. The index is at 633 nm, from ε∞ in a finite field, with that spectrum's dispersion.", "check_against_measurements": {"summary": "Against measurements on dense films and bulk glasses of oxides and oxynitrides, this method's mean error, and its root-mean-square error in a change, were: density 1% low and 5% (45 cases); Young's modulus 18% low and 21% (29 cases); index 1% high and 3% (34 cases); dielectric constant κ 3% low and 37% (76 cases); Tauc gap 13% low and 23% (31 cases, and 1 with no value). Over amorphous materials of all sorts, they were 1% high and 2% for 50 bond lengths, and 1% high and 13% for 53 coordination numbers. No formation energy or thermal conductivity was compared.", "properties": {"density": {"bar": "met", "least_change_taken_as_resolved": "12%"}, "Young's modulus": {"bar": "missed, with an error in a change of 21% (23% among films), against a bar of 11% and 64% for predicting no change", "least_change_taken_as_resolved": "26%"}, "refractive index": {"bar": "missed, with an error in a change of 4.1% among films, against a bar of 3.5% and 19% for predicting no change", "least_change_taken_as_resolved": "7%"}, "dielectric constant κ": {"bar": "missed, with an error in a change of 37% (45% among films), against a bar of 15% and 90% for predicting no change", "least_change_taken_as_resolved": "57%"}, "Tauc gap": {"bar": "missed, with an error in a change of 23%, against a bar of 9% and 39% for predicting no change", "least_change_taken_as_resolved": "26%"}, "mean bond length": {"bar": "missed, with an error in a change of 2.7% among films, against a bar of 2% and 22% for predicting no change", "least_change_taken_as_resolved": "4%"}, "mean coordination number": {"bar": "missed, with an error in a change of 13% (15% among films), against a bar of 10% and 69% for predicting no change", "least_change_taken_as_resolved": "17%"}}}, "atoms_in_the_cell": {"Al": 28, "La": 2, "O": 61, "Ti": 8}, "density_g_per_cm3": 3.625, "youngs_modulus_gpa": 150.868, "mean_coordination": 5.053, "mean_bond_length_angstrom": 1.899, "formation_energy_ev_per_atom": -3.282, "bulk_modulus_gpa": 126.848, "shear_modulus_gpa": 57.947, "failures": [], "structure_from_the_learned_potential": {"cubic_cell_side_angstrom": 10.314, "positions_angstrom": {"Al": [[0.111, 4.369, 3.016], [6.492, 5.139, 9.539], [7.577, 8.945, 1.533], [9.259, 1.475, 2.265], [7.228, 8.247, 5.199], [3.425, 5.403, 8.719], [2.458, 3.134, 7.896], [6.96, 3.25, 1.338], [4.673, 7.754, 6.921], [1.72, 0.796, 9.886], [2.126, 3.955, 5.042], [8.794, 0.587, 9.882], [0.802, 1.682, 5.173], [7.382, 5.95, 7.064], [1.754, 6.803, 6.665], [5.112, 4.396, 6.485], [2.405, 0.062, 7.342], [4.985, 4.385, 3.751], [5.196, 9.269, 9.751], [7.463, 5.934, 2.343], [10.097, 4.246, 6.374], [0.278, 8.539, 8.805], [7.969, 2.896, 7.685], [5.826, 1.79, 9.016], [5.399, 0.579, 2.983], [7.481, 8.266, 8.523], [10.185, 7.062, 1.437], [4.349, 5.702, 1.288]], "La": [[10.248, 3.758, 10.189], [0.243, 8.968, 4.839]], "O": [[3.511, 8.393, 2.804], [8.702, 10.299, 1.313], [1.815, 10.162, 1.143], [9.668, 0.78, 5.785], [6.201, 4.176, 5.131], [6.102, 9.329, 2.524], [0.056, 1.357, 9.813], [2.604, 1.5, 8.433], [7.609, 1.561, 8.843], [8.973, 9.28, 8.929], [3.986, 4.01, 7.752], [5.667, 0.873, 4.666], [7.479, 4.888, 0.669], [8.173, 1.992, 3.61], [5.996, 1.856, 1.972], [4.749, 5.608, 9.858], [3.22, 6.814, 7.654], [8.474, 7.408, 1.725], [7.129, 10.106, 6.504], [6.741, 4.192, 7.954], [2.195, 7.45, 5.089], [1.724, 0.232, 5.757], [4.9, 0.687, 10.014], [0.461, 7.779, 7.239], [1.658, 5.03, 3.658], [2.767, 6.422, 1.42], [5.564, 6.132, 6.763], [2.46, 2.208, 0.659], [8.801, 5.021, 3.324], [8.451, 2.433, 0.939], [10.142, 3.398, 4.753], [7.772, 2.488, 6.026], [4.272, 6.079, 3.657], [4.24, 4.011, 2.014], [5.409, 8.415, 5.284], [7.468, 6.469, 8.811], [3.766, 1.079, 2.473], [5.258, 1.596, 7.374], [3.864, 4.078, 5.158], [1.959, 4.443, 9.029], [8.272, 9.374, 4.305], [6.972, 6.993, 3.907], [1.533, 2.857, 6.433], [5.778, 6.676, 1.764], [8.527, 5.05, 6.019], [0.118, 5.352, 1.476], [1.572, 9.693, 8.735], [0.909, 7.746, 2.732], [0.339, 2.781, 2.131], [1.248, 5.213, 6.249], [0.342, 0.631, 3.308], [3.765, 8.473, 10.298], [0.698, 7.768, 0.048], [2.108, 2.376, 4.039], [5.707, 8.599, 8.153], [9.559, 3.568, 7.919], [5.7, 3.145, 10.182], [7.871, 7.651, 6.707], [3.814, 9.45, 6.915], [6.842, 8.909, 10.246], [6.606, 4.244, 2.868]], "Ti": [[7.903, 3.794, 4.495], [5.365, 0.143, 6.31], [5.257, 7.694, 3.326], [4.305, 2.295, 1.089], [2.423, 6.734, 3.398], [1.821, 1.479, 2.465], [2.442, 8.397, 1.116], [8.004, 0.807, 5.169]]}}, "structure_relaxed_by_dft": {"cubic_cell_side_angstrom": 10.31, "positions_angstrom": {"Al": [[0.123, 4.36, 3.018], [6.497, 5.119, 9.526], [7.575, 8.934, 1.554], [9.253, 1.455, 2.261], [7.209, 8.316, 5.226], [3.423, 5.415, 8.725], [2.451, 3.144, 7.886], [6.963, 3.234, 1.33], [4.676, 7.755, 6.932], [1.722, 0.801, 9.885], [2.164, 3.94, 5.04], [8.774, 0.616, 9.904], [0.803, 1.665, 5.15], [7.396, 5.965, 7.036], [1.761, 6.798, 6.671], [5.145, 4.385, 6.51], [2.399, 0.068, 7.345], [5.003, 4.391, 3.759], [5.204, 9.258, 9.743], [7.458, 5.93, 2.345], [10.12, 4.227, 6.376], [0.273, 8.542, 8.817], [7.961, 2.877, 7.667], [5.811, 1.788, 8.993], [5.364, 0.572, 2.952], [7.49, 8.249, 8.543], [10.182, 7.054, 1.449], [4.349, 5.708, 1.283]], "La": [[10.253, 3.756, 10.183], [0.229, 8.942, 4.867]], "O": [[3.507, 8.388, 2.807], [8.716, 10.267, 1.328], [1.801, 10.157, 1.147], [9.664, 0.782, 5.803], [6.235, 4.242, 5.139], [6.093, 9.324, 2.533], [0.058, 1.355, 9.814], [2.601, 1.512, 8.426], [7.587, 1.543, 8.816], [8.965, 9.292, 8.927], [3.976, 4.027, 7.749], [5.563, 0.916, 4.63], [7.488, 4.864, 0.662], [8.161, 1.99, 3.591], [5.971, 1.855, 1.951], [4.759, 5.606, 9.854], [3.223, 6.825, 7.661], [8.467, 7.391, 1.729], [7.073, 10.072, 6.397], [6.726, 4.173, 7.932], [2.193, 7.455, 5.099], [1.725, 0.224, 5.755], [4.89, 0.679, 9.986], [0.463, 7.763, 7.257], [1.669, 5.017, 3.67], [2.765, 6.424, 1.429], [5.568, 6.139, 6.774], [2.447, 2.219, 0.654], [8.805, 5.031, 3.329], [8.426, 2.369, 0.902], [10.126, 3.392, 4.744], [7.75, 2.479, 6.007], [4.264, 6.076, 3.686], [4.248, 4.024, 2.012], [5.376, 8.405, 5.276], [7.481, 6.447, 8.801], [3.746, 1.075, 2.433], [5.256, 1.636, 7.341], [3.904, 4.03, 5.162], [1.946, 4.461, 9.016], [8.274, 9.386, 4.269], [6.973, 7.017, 3.927], [1.525, 2.85, 6.419], [5.781, 6.651, 1.794], [8.559, 5.055, 6.024], [0.131, 5.344, 1.486], [1.575, 9.69, 8.741], [0.9, 7.732, 2.752], [0.312, 2.768, 2.132], [1.277, 5.202, 6.246], [0.342, 0.643, 3.336], [3.776, 8.46, 10.294], [0.69, 7.769, 0.061], [2.112, 2.372, 4.03], [5.723, 8.583, 8.156], [9.553, 3.541, 7.906], [5.692, 3.145, 10.165], [7.876, 7.668, 6.707], [3.818, 9.459, 6.925], [6.842, 8.888, 10.261], [6.618, 4.231, 2.866]], "Ti": [[7.914, 3.804, 4.495], [5.309, 0.188, 6.264], [5.258, 7.684, 3.364], [4.299, 2.316, 1.076], [2.416, 6.73, 3.411], [1.816, 1.473, 2.452], [2.456, 8.39, 1.121], [8.026, 0.819, 5.138]]}}, "run_times": ["melt and quench on the learned potential PET-MAD-S 1.6 (with VASP's single points, to correct its pressure), 6 runs (99 to 102 atoms): 8,140 to 8,515 s each on 4 vCPUs (AMD EPYC).", "r²SCAN+rVV10 relaxation in VASP, 6 runs (99 to 102 atoms): 578 to 3,142 s each on 16 vCPUs (AMD EPYC).", "r²SCAN response to a field in VASP, 4 runs (99 to 102 atoms): 1,748 to 2,635 s each on 16 vCPUs (AMD EPYC).", "r²SCAN+rVV10 force constants in VASP, 4 runs (99 to 102 atoms): 700 to 1,117 s each on 16 vCPUs (AMD EPYC).", "r²SCAN+rVV10 elastic constants in VASP, 6 runs (99 to 102 atoms): 1,018 to 1,874 s each on 16 vCPUs (AMD EPYC).", "HSE06 levels in VASP, 4 runs (99 to 102 atoms): 130 to 306 s each on 16 vCPUs (AMD EPYC, Intel Xeon).", "r²SCAN optical spectrum in VASP, 4 runs (99 to 102 atoms): 701 to 846 s each on 16 vCPUs (AMD EPYC)."]}